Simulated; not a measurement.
{"formula": "FeOsO4", "space_group": "I4_1md", "property": "orbital make-up of the electronic states", "method": {"name": "r²SCAN+U (U = 2.5 eV on Fe), with Löwdin's projections of the states", "program": "our DFT code", "known_error": "In our tests on eleven compounds of Cr to Ni, VASP's U, which acts on other orbitals than our DFT code's, gave the d states 1 to 9 points more of the valence edge, in one made the lowest empty state another band's, and moved the d states' centre up by up to 0.4 eV and the anion's p down by up to 0.6 in the five where those were compared, while another choice of orbitals often changes a share by 10 to 60% of itself."}, "notes": ["Our DFT code projects the states on free atoms' orbitals, made orthogonal by Löwdin's method, and our own script averages over energy, so counts and shares are approximate.", "A shell's centre is the mean energy of the middle 80% of its filled states, over all its element's atoms, and its marks are the means around their 10% and 90% points. Its count includes its share of the bonds, so a formally empty shell has one too.", "What a shell has below the lowest energy that is counted, as in the 2s bands of N, O and F, is left out, so its count can be short.", "Energies are from the valence-band top, and states are counted down to −12 eV. A shell may have gaps between its marks, so its centre is a mean and needn't be a level. Weight in a distant band can pull a mark far out, and the centre too.", "The U lowers the filled states of the shell that it acts on and raises the empty ones, so these figures depend on its size.", "The shares of the highest filled and the lowest empty state are means over any states that are degenerate with them. Those within 0.3 eV can differ, since a flatter band nearby can outweigh that state.", "The rest of the states lies in shells that aren't named, such as most elements' outer s, or in no orbital, as between the atoms. Most metals' empty p shells aren't projected on, so their neighbours' counts and shares take in part of that weight.", "These states are calculated without spin–orbit coupling, which would split Os 5d, and could mix or swap the make-up of the band edges.", "The remaining notes are on the crystal's structure and ground state.", "The ground state's two gaps alone don't show whether spin–orbit coupling has inverted the bands.", "The magnetic orders were compared without spin–orbit coupling, which is strong on Os, and can change which is lowest.", "r²SCAN+U can choose the wrong magnetic order, or give one to a crystal that really has none."], "caution": "The crystal's structure or ground state is in some doubt; see the notes after the results.", "structure": {"cell": {"a": 6.481, "c": 6.088}, "sites": [["Fe", "4a", 0, 0, 0], ["Os", "4a", 0, 0, 0.4872], ["O", "8b", 0, 0.198, 0.2507], ["O", "8b", 0, 0.1982, 0.7312]], "relaxed_in": "r²SCAN+U (U = 2.5 eV on Fe)", "starting_structure": "a calculated one from the Open Quantum Materials Database"}, "values": {"filled_shells": {"Fe 3d": {"electrons_per_atom": 5.6, "centre_eV": -6.92, "lower_mark_eV": -8.5, "upper_mark_eV": -3.0}, "Os 5d": {"electrons_per_atom": 5.3, "centre_eV": -4.87, "lower_mark_eV": -8.3, "upper_mark_eV": -0.9}, "O 2p": {"electrons_per_atom": 5.0, "centre_eV": -4.72, "lower_mark_eV": -8.0, "upper_mark_eV": -1.9}}, "shares_within_0.3_eV_of_the_valence_band_top_percent": {"O 2p": 54, "Os 5d": 44, "Fe 3d": 2, "the rest": 1}, "shares_within_0.3_eV_of_the_conduction_band_bottom_percent": {"Os 5d": 61, "O 2p": 19, "Fe 3d": 15, "the rest": 5}, "shares_of_the_highest_filled_state_percent": {"O 2p": 55, "Os 5d": 43, "Fe 3d": 2, "the rest": 1}, "shares_of_the_lowest_empty_state_percent": {"Os 5d": 58, "Fe 3d": 22, "O 2p": 15, "the rest": 6}}, "ground_state": {"method": "r²SCAN+U", "program": "our DFT code", "energy_above_hull_meV_per_atom": 6, "magnetic_order": "antiferromagnetic"}, "notes_on_the_results": {"notes": ["The remaining notes are on the crystal's structure and ground state.", "The crystal lies 6 meV per atom above another structure of this formula, one from our own calculations in space group P2_12_12.", "The electrons with a U may settle in several states, and this is the lowest that a search found in this cell.", "The crystal has moments on Os, which has no U, and in our tests on such compounds so narrow a gap in r²SCAN+U was typically a seventh of HSE06's."]}, "run_times": {"this_property": ["Our DFT code, r²SCAN+U single point with density of states (12 atoms, 7×7×7 k-mesh, 13×13×13 k-mesh for the density of states, spin-polarised): 2.4 min on 16 vCPUs (Intel Xeon)."]}}